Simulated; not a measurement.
{"formula": "Ta2PtC", "space_group": "R-3m", "property": "Bader charges", "method": {"name": "r²SCAN, with Bader's analysis of the density", "program": "our DFT code", "known_error": "In our tests on over 100 crystals, our DFT code's and VASP's mean charges of an element differed by 0.01 e in the median, and by about 0.3 e at most, in perchlorates, where our DFT code's match a calculation with all the electrons."}, "notes": ["A Bader charge is not an oxidation state: in a salt it's usually smaller, and in an alloy it also counts how the atoms share the space.", "Our own script averages the atoms' charges, and gives any maximum of the density on a bond between two like atoms of a non-metal or metalloid to those atoms.", "Electrons between the atoms, as in an electride, count as an atom's unless the density has a maximum there.", "The values leave out spin–orbit coupling."], "structure": {"cell": {"a": 3.087, "c": 20.611}, "sites": [["Ta", "6c", 0, 0, 0.2264], ["Pt", "3a", 0, 0, 0], ["C", "3b", 0, 0, 0.5]], "relaxed_in": "r²SCAN", "starting_structure": "a calculated one from the Alexandria database"}, "values": {"mean_charges_e": {"Ta": 1.62, "Pt": -1.19, "C": -2.05}, "mean_basin_volumes_Å3": {"Ta": 12.3, "Pt": 21.2, "C": 10.8}}, "ground_state": {"method": "r²SCAN", "program": "our DFT code", "energy_above_hull_meV_per_atom": 102, "magnetic_order": "none"}, "run_times": {"this_property": ["Our DFT code, r²SCAN single point with Bader charges (4 atoms, 4,624 k-points): 21 s on 4 vCPUs (AMD EPYC)."]}}